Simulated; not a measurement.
{"series": "Ni(tmeda)Cl2* + AlI2* → Ni(tmeda)Cl* + AlClI2* (tmeda is tetramethylethylenediamine, C6H16N2), on the clean faces of conductors", "what_changes": "the face", "about": "These values are gathered from the members' own records, and the series may have further members that aren't given here. A pair of members is compared in the methods that have both. The methods disagree on it if two put it in opposite orders, each by more than any stated margin, and it's otherwise too close to tell if one is within that margin. Signs are counted likewise. A percentage is null where the mean size is within the margin. Agreement between methods doesn't show that they're right.", "quantities": [{"quantity": "the reaction's energy, in eV"}, {"quantity": "the barrier, as the rise from the reactants to the highest of them, the top and the products, in eV", "methods_and_checks": ["Plane-wave PAW DFT. rev-vdW-DF2 made the structures and vibrations, from starts that learned potentials proposed, and r²SCAN+rVV10, optB88-vdW and RPBE are single points on those structures. optB88-vdW is close kin to rev-vdW-DF2, so their agreement shows little, and RPBE has no dispersion, so it binds large fragments too weakly. A star marks what is adsorbed. Each fragment is alone in its cell on a clean face, where a film that grows is crowded and rough. Energies are electronic, with no zero-point energy unless they say so. Against 15 barriers of small molecules on Ru, Rh, Ir and NiAl, derived from measurements (three are those of functionals that match molecular beams, one of them RPBE), the mean absolute error was 0.41 eV (46% of the mean size) in rev-vdW-DF2, 0.50 (55%) in r²SCAN+rVV10, 0.35 (39%) in optB88-vdW and 0.16 (18%) in RPBE. On average rev-vdW-DF2 put the 7 from the gas 0.56 eV (77%) too low, the 5 splittings on the surface 0.29 eV (31%) too low and the 3 recombinations 0.28 eV (22%) too high. In rev-vdW-DF2, 29 differences between them of over 0.2 eV (0.87 on average) were 58% off, and 86% had the right sign. So rev-vdW-DF2 missed our pass mark (0.2 eV and 25%, with differences under 50% off and 85% right in sign). RPBE met it. Trends between faces are barely tested. No measured case had a halogen, a precursor or a large ligand, or was on Mo or a silicide. In all 26 whole reactions that were checked against tabulated enthalpies (of metal halides, carbonyls and RuO₄), all four methods put the way from the gaseous precursor to the film too far uphill, by a mean 1.6 to 1.9 eV a molecule (47% to 57% of the mean size). Their spread doesn't show this error, and how it's shared among the steps is unknown."], "members": [{"member": "NiAl(100)", "note": "On the lowest proposed path DFT couldn't converge this step's saddle, so the barrier is only an estimate, which may be too high or too low. Further bonds part past its top. ", "rev-vdW-DF2": 0.39, "r²SCAN+rVV10": 0.29, "optB88-vdW": 0.37, "RPBE": 0.37}, {"member": "NiAl(110)", "note": "Further bonds part past its top. Ni(tmeda)Cl2* is taken as it lands from the gas, with no full bond from its Ni to the slab. A form with one may be much lower, and may be the one in which it lands on another face. AlClI2* has a pose 0.20 eV lower in rev-vdW-DF2 that counts as broken, though its Al–I distance is only 3.44 Å, so its energy depends on where a bond is taken to end.", "rev-vdW-DF2": 0.02, "r²SCAN+rVV10": 0.08, "optB88-vdW": 0.0, "RPBE": 0.21}]}]}